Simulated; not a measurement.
{"formula": "Y6Co2Sn", "space_group": "Immm", "property": "relaxed structure and formation energy", "method": {"name": "r²SCAN", "program": "dft", "known_error": "On magnetic metals in our tests, it missed measured formation enthalpies by 0.08 eV per atom and volumes by 2% on average. Its competing phases and elements may have used any of our builds. Put on one zero, their energies agreed within 0.13 meV per atom in nine of ten, but about one magnetic run in fifty ended in another state."}, "notes": ["DFT took every step of the relaxation. No distortion of lower symmetry was looked for, except any that an order of spins or orbitals brings, so the crystal may be unstable against one.", "The values with spin–orbit coupling rest on a further run, with no atom moved and the spins started along c. All the others leave it out.", "The hull is built from a list of measured and predicted phases of these elements, in the same method. Most of those were relaxed by a learned potential and then loosely by DFT, which in a few left the potential's cell as it was.", "In our tests the cohesive energies of 22 transition metals missed by 0.4 eV per atom on average, and a compound carries its elements' errors in proportion.", "The states at the Fermi level are averaged over about 0.1 eV.", "A label such as Y1 counts that element's sites, in the structure's order.", "The formation energy is relative to hcp Y (ferromagnetic in r²SCAN, unlike the real metal; the moments lower that metal by about 40 meV per Y atom), ferromagnetic fcc Co (lower in r²SCAN than its usual form) and grey Sn.", "Our list of phases has no other structure of this formula, so none was compared.", "r²SCAN puts the magnetic metals Cr, Fe and Co too low in energy beside many of their compounds, so one that has been made can seem unstable, most of all where that element is among its competing phases. In our tests, the formation energies of CoSb, Co₂P, Zr₂Co, HfCo₂, FeGe, FeSi and Cr₃Si lay about 0.1 to 0.2 eV per atom above measured ones, but those of Pt's alloys with Cr or Fe (CrPt₃, FePt, FePt₃ and Fe₃Pt) lay about as far below. r²SCAN puts grey tin, the reference for Sn, about 0.1 eV per atom too far below white tin, the metal (against the real difference in Mehl et al., arXiv:2010.07168). So a metal's formation energy can be about 0.1 eV too high for each Sn atom, as our fit to measured intermetallics also finds, with a wide scatter. That changes its energy above the hull only where elemental Sn is a competing phase.", "r²SCAN can give a metal moments that are too large, or that the real one lacks, and can choose the wrong order."], "caution": "Some of these results are doubtful; see the notes after them.", "values": {"formation_energy_eV_per_atom": -0.285, "energy_above_hull_meV_per_atom": 33, "cohesive_energy_eV_per_atom": 4.44, "band_gap_eV": 0.0, "states_at_fermi_level_per_eV_per_atom": 0.54, "unenhanced_sommerfeld_coefficient_mJ_per_K2_per_mol_of_atoms": 1.28, "density_g_per_cm3": 5.51, "volume_Å3_per_atom": 25.76, "magnetic_order": "ferrimagnetic", "kind_of_order_is_decided_in_this_method": false, "net_moment_μB_per_formula_unit": 0.18, "formation_energy_with_spin_orbit_eV_per_atom": -0.286, "band_gap_with_spin_orbit_eV": 0.0, "states_at_fermi_level_with_spin_orbit_per_eV_per_atom": 0.54, "dimensions_of_bonding": 3, "is_polar": false, "nearest_neighbours_Å": {"Co–Co": 2.17, "Y–Co": 2.81, "Y–Sn": 3.08}, "neighbours": {"Y1": "2 Co at 2.82 and 3.22 Å, 2 Sn at 3.08 and 3.41 Å and 8 Y at 3.40 to 3.66 Å", "Y2": "3 Co (1 at 2.81 and 2 at 2.87 Å), 9 Y at 3.40 to 3.67 Å and 1 Sn at 3.42 Å", "Y3": "3 Co (2 at 2.92 and 1 at 3.38 Å, the nearest two 44° apart), 2 Sn at 3.29 and 3.68 Å and 9 Y at 3.53 to 3.67 Å", "Co1": "1 Co at 2.23 Å and 8 Y (2 at 2.82, 4 at 2.87 and 2 at 3.38 Å)", "Co2": "1 Co at 2.17 Å and 8 Y (2 at 2.81, 4 at 2.92 and 2 at 3.22 Å)", "Sn1": "12 Y (4 at 3.41, 4 at 3.42 and 4 at 3.68 Å) [icosahedron]", "Sn2": "8 Y (4 at 3.08 and 4 at 3.29 Å)"}, "shortest_distances_of_other_pairs_Å": {"Co–Sn": 3.74}, "lowest_mixture_of_other_formulas": [{"formula": "Y12Co5Sn", "space_group": "Immm", "share_of_atoms": 0.8, "formation_energy_eV_per_atom": -0.206, "structure_is_by_analogy": true}, {"formula": "Y5Sn3", "space_group": "P6_3/mcm", "share_of_atoms": 0.178, "formation_energy_eV_per_atom": -0.866, "structure_is_from": "the Materials Project"}, {"formula": "Y", "share_of_atoms": 0.022}], "energy_above_that_mixture_meV_per_atom": 33}, "structure": {"cell": {"a": 9.587, "b": 9.708, "c": 9.965}, "sites": [["Y", "8l", 0, 0.2864, 0.228], ["Y", "8m", 0.1985, 0, 0.1839], ["Y", "8n", 0.2876, 0.3159, 0], ["Co", "4g", 0, 0.1147, 0], ["Co", "4i", 0, 0, 0.3912], ["Sn", "2b", 0, 0.5, 0.5], ["Sn", "2d", 0.5, 0, 0.5]], "relaxed_in": "r²SCAN", "before_relaxation": {"source": "a calculated one from the Materials Project", "space_group": "Immm", "cell": {"a": 9.548, "b": 9.687, "c": 9.979}, "sites": [["Y", "8l", 0, 0.2906, 0.2334], ["Y", "8m", 0.192, 0, 0.1789], ["Y", "8n", 0.2843, 0.3145, 0], ["Co", "4g", 0, 0.139, 0], ["Co", "4i", 0, 0, 0.3876], ["Sn", "2b", 0, 0.5, 0.5], ["Sn", "2d", 0.5, 0, 0.5]]}}, "notes_on_the_results": {"notes": ["Started from a learned potential's guess instead, DFT relaxes the crystal into another form, which isn't clearly lower.", "The magnetic order is undecided, since the lowest states are too close to rank with confidence."]}, "run_times": {"relaxation_and_ground_state": ["The learned potential PET-OMat, first guess at the structure, which DFT may not use (18 atoms): 7 s on 4 vCPUs (AMD EPYC).", "r²SCAN single point, 4 runs (18 atoms): from 32 s (96 k-points, light settings) to 51 s (3×3×3 k-mesh, spin-polarised) on 4 vCPUs (Intel Xeon), summing to 2.9 min.", "r²SCAN single point, 47 runs (spin-polarised): from 11 s (18 atoms, 96 k-points, light settings) to 5.1 min (72 atoms, 24 k-points, light settings) on 16 vCPUs, summing to 56 min.", "r²SCAN relaxation, 6 runs (spin-polarised): from 45 s (18 atoms, 96 k-points, 4 steps) to 2.7 min (36 atoms, 48 k-points, 6 steps) on 16 vCPUs, summing to 8.9 min.", "r²SCAN single point, 2 runs (36 atoms, 48 k-points, spin-polarised, light settings): 2.8 to 9.0 min each on 16 vCPUs (Intel Xeon).", "r²SCAN single point with band energies (18 atoms, 192 k-points, bands at 107 k-points, spin-polarised): 2.0 min on 16 vCPUs (Intel Xeon).", "r²SCAN single point with density of states (18 atoms, 45 k-points, 360-point k-mesh for the density of states, spin-polarised): 27 s on 16 vCPUs (Intel Xeon).", "r²SCAN+SOC single point with density of states (18 atoms, 45 k-points, 360-point k-mesh for the density of states): 64 s on 16 vCPUs (AMD EPYC).", "Together these used 22 vCPU-hours."]}}